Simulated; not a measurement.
{"formula": "SnGeTe2", "space_group": "R3m", "property": "dielectric response", "method": {"name": "r²SCAN perturbation theory for the field, and r²SCAN+rVV10 finite displacements for the vibrations, at 0 K", "program": "dft", "known_error": "In our tests against measurements, in r²SCAN, electronic permittivities of main-group and closed-shell compounds were typically 4% too high (65 crystals), and static ones from 20 to 40 were 16% off (20, mostly measured at room temperature)."}, "notes": ["The indices and the reflectance, at normal incidence, hold well below the gap and above the vibrations, and the polarisability is by Clausius and Mossotti's relation. A single permittivity is a mean over directions, and the single index and the reflectance follow from the mean electronic permittivity. The principal indices are listed lowest first, and the birefringence is their spread.", "Tensors have x along a and y in the plane of a and b, and a Born tensor is that of the atom at its site's listed position, with a row for each direction of the field. An element's sites are numbered in the structure's order.", "The listed frequencies are harmonic, at Γ and transverse, with each degenerate set given once. Stability away from Γ wasn't calculated.", "The static permittivity is for a cell that keeps its shape, so it leaves out any part from a piezoelectric strain.", "The remaining notes are on the crystal's structure and ground state.", "With spin–orbit coupling a gap in r²SCAN+rVV10 is usually too narrow, so it needn't be nearer the real one than the gap without."], "caution": "Some of these results are doubtful; see the notes after them.", "values": {"static_permittivity": 27.5, "electronic_permittivity": 19.2, "ionic_permittivity": 8.23, "refractive_index": 4.39, "principal_refractive_indices": [4.293, 4.433, 4.433], "birefringence": 0.14, "reflectance_below_the_gap": 0.395, "electronic_polarisability_Å3_per_formula_unit": 25.6, "static_permittivity_tensor": [[29.7, 0, 0], [0, 29.7, 0], [0, 0, 23.0]], "electronic_permittivity_tensor": [[19.7, 0, 0], [0, 19.7, 0], [0, 0, 18.4]], "born_charges_e": [{"site": "Sn", "mean": 2.83, "tensor": [[2.52, 0, 0], [0, 2.52, 0], [0, 0, 3.47]]}, {"site": "Ge", "mean": 2.83, "tensor": [[3.7, 0, 0], [0, 3.7, 0], [0, 0, 1.07]]}, {"site": "Te1", "mean": -2.6, "tensor": [[-2.71, 0, 0], [0, -2.71, 0], [0, 0, -2.37]]}, {"site": "Te2", "mean": -3.06, "tensor": [[-3.5, 0, 0], [0, -3.5, 0], [0, 0, -2.18]]}], "infrared_active_frequencies_cm-1": [48, 68, 119, 140, 152, 185], "permittivity_that_each_adds": [0.14, 0.51, 4.62, 1.95, 0.98, 0.03], "other_optical_frequencies_cm-1": [], "highest_polar_longitudinal_frequency_cm-1": 186}, "structure": {"cell": {"a": 4.184, "c": 24.708}, "sites": [["Sn", "3a", 0, 0, 0], ["Ge", "3a", 0, 0, 0.1752], ["Te", "3a", 0, 0, 0.5974], ["Te", "3a", 0, 0, 0.7841]], "relaxed_in": "r²SCAN+rVV10", "starting_structure": "a calculated one from the Alexandria database"}, "ground_state": {"method": "r²SCAN+rVV10", "program": "dft", "energy_above_hull_meV_per_atom": 63, "magnetic_order": "none"}, "notes_on_the_results": {"notes": ["The least direct gap is only 1.12 eV in r²SCAN, whose gaps are usually too narrow, so the electronic permittivity and the figures that follow from it may be too large. In our tests r²SCAN's ε∞ was 7% above measurement in GaAs, but 29% in Cu₂O, whose band edge has d states.", "Of the 8.23 that the ions add to the mean permittivity, 4.62 comes from the vibration at 119 cm⁻¹ (kinetic energy 47% Te and 45% Sn), 1.95 from that at 140 cm⁻¹ (52% Ge and 43% Te) and 0.98 from that at 152 cm⁻¹ (49% Te and 44% Sn). The lowest vibration that adds 0.1 or more is at 48 cm⁻¹ (52% Te, 24% Sn and 24% Ge), and adds 0.14. The polar vibrations' mean frequency, weighted by what each adds and taken over inverse squares, is 113 cm⁻¹.", "The lowest optical vibration's kinetic energy is 52% Te, 24% Sn and 24% Ge, and the highest one's 65% Ge and 29% Te.", "Spin–orbit coupling closes the gap in r²SCAN+rVV10, so these values, which leave it out, may be far off.", "With so narrow a gap the electronic permittivity can be far off.", "The remaining notes are on the crystal's structure and ground state.", "Another structure of this formula, one from Alexandria in space group R-3m, lies 27 meV per atom below the crystal.", "In r²SCAN+rVV10, a gap as narrow as this crystal's is often half the real one, or less."]}, "run_times": {"this_property": ["r²SCAN+rVV10 finite-difference Γ-point phonons with their ground state (4 atoms, 242 k-points): 21 s on 16 vCPUs (AMD EPYC).", "r²SCAN DFPT permittivity and Born charges with their ground state (4 atoms, 242 k-points, 1,024-point k-mesh for the density and further k-points of its own for the field's response): 1.8 min on 4 vCPUs (AMD EPYC).", "Together these used 13 vCPU-minutes."]}}